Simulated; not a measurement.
{"formula": "Ag2ZnIn2", "space_group": "C2/c", "property": "electric field gradients and quadrupole couplings", "method": {"name": "r²SCAN", "program": "our DFT code", "known_error": "In our tests on 74 crystals, 83 quadrupole couplings of various elements lay typically 10% from the measured ones, and within 25% four times in five, though small ones can be far off."}, "notes": ["The gradients are for atoms at rest. Vzz is the tensor's principal value of largest size. A coupling is the size of eQVzz/h, for the isotope's tabulated quadrupole moment Q (Stone, IAEA, INDC(NDS)-0833, 2021).", "Spin–orbit coupling is left out, which can move the gradients at and beside In. In our tests it moved some heavy elements' by next to nothing, and Bi's in Bi₂Se₃ by over half."], "caution": "Some of these results are doubtful; see the notes after them.", "values": {"sites": {"Ag": {"Vzz_1e21_V_per_m2": 4.58, "asymmetry": 0.71}, "Zn": {"Vzz_1e21_V_per_m2": -3.76, "asymmetry": 0.39, "isotope": "67Zn", "quadrupole_coupling_size_MHz": 11.1, "highest_NQR_line_MHz": 3.23}, "In": {"Vzz_1e21_V_per_m2": 4.87, "asymmetry": 0.39, "Vzz_axis": "at 63° to its shortest bond (to Zn)", "isotope": "115In", "quadrupole_coupling_size_MHz": 90.9, "highest_NQR_line_MHz": 15.0}}}, "structure": {"cell": {"a": 9.884, "b": 5.572, "c": 7.391, "beta": 104.32}, "sites": [["Ag", "8f", 0.1198, 0.1273, 0.4729], ["Zn", "4e", 0, 0.7543, 0.25], ["In", "8f", 0.1582, 0.3716, 0.1382]], "relaxed_in": "r²SCAN", "starting_structure": "a calculated one from the Alexandria database"}, "ground_state": {"method": "r²SCAN", "program": "our DFT code", "energy_above_hull_meV_per_atom": 75, "magnetic_order": "none"}, "repeats": [{"of": "a calculation of field gradients", "report": ["Electric field gradients at In, by VASP in r²SCAN, for the crystal at rest. Vzz is the tensor's principal value of largest size, in 10²¹ V/m², and η its asymmetry. C_Q is the size of eQVzz/h, for ¹¹⁵In, which has spin 9/2 and Q = +772 mb. Every atom is held where it was in our DFT code's calculation of the field gradients.", "In: Vzz = +4.57 at 63° to its shortest bond (to Zn) and η = 0.38, so ¹¹⁵In has C_Q = 85.4 MHz and its highest NQR line at 14.1 MHz.", "Vzz at other sites: Ag +4.66, Zn −3.64.", "Spin–orbit coupling is left out, which can move the gradients at and beside In.", "In our tests in r²SCAN, gradients of over 10²¹ V/m² differed between the two codes by 2.5% in the median, and by 14% or more at one site in ten.", "The number of sites follows from the structure, which the repeat holds, so it isn't checked."]}], "notes_on_the_results": {"notes": ["By Löwdin's projections, In's p orbital along the axis of Vzz holds 0.75 electrons, and the two across it 0.83 each on average. These counts move charge from anions to cations, so they compare only between sites with like neighbours, and to about 0.03 electron. In our tests an imbalance of under 0.2 electron followed the gradient poorly.", "At Ag and Zn, a coarser mesh of k-points may change the gradient by up to a quarter, or by 0.04 × 10²¹ V/m² where it is small.", "The remaining notes are on the crystal's structure and ground state.", "Started from a learned potential's guess instead, DFT relaxes the crystal into another form, with space group C2/c and 19.82 Å³ per atom, which is 8 meV per atom lower, and which the energy above the hull doesn't count."]}, "run_times": {"this_property": ["Our DFT code, r²SCAN single point with electric field gradients, 2 runs (10 atoms): 28 s (1,008 k-points) and 52 s (2,160 k-points) on 16 vCPUs.", "Our DFT code, r²SCAN single point (10 atoms, 486 k-points): 24 s on 16 vCPUs (Intel Xeon).", "Together these used 28 vCPU-minutes."]}}